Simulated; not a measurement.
{"formula": "Rb2ScNp3O12", "space_group": "R-3m", "property": "magnetic ground state among collinear orders", "method": {"name": "r²SCAN", "program": "dft", "known_error": "On compounds of Ce, Yb and the actinides in our tests, it told rightly whether a magnet has a net moment or is an antiferromagnet in 29 of 41, and gave moments to 30 of 43 that have no magnetic order."}, "notes": ["The moments are spins alone, and a site's is that within a sphere whose radius is about 0.4 of its atom's shortest bond.", "A label such as O1 counts that element's sites, in the structure's order.", "The values with spin–orbit coupling rest on a further run, with no atom moved and the spins started along c. All the others leave it out. A small change in an actinide's spin doesn't show that the coupling matters little.", "The polarisation is averaged over about 0.1 eV.", "A partly filled 5f shell has several states in r²SCAN, and a calculation can end in one that is up to 0.1 eV per atom above the lowest, with another gap and another ranking of the magnetic orders.", "The moments on neptunium are the spins alone, without the orbital moment, which opposes the spin and is usually as large or larger. The real moments on neptunium, and their order, may be quite different, or they may vanish.", "r²SCAN can give a metal moments that are too large, or that the real one lacks, and can choose the wrong order."], "caution": "Some of these results are doubtful; see the notes after them.", "structure": {"cell": {"a": 7.854, "c": 17.961}, "sites": [["Rb", "6c", 0, 0, 0.3731], ["Sc", "3a", 0, 0, 0], ["Np", "9d", 0.5, 0, 0.5], ["O", "18h", 0.1285, 0.8715, 0.1913], ["O", "18h", 0.1281, 0.8719, 0.9359]], "relaxed_in": "r²SCAN", "starting_structure": "a calculated one from the Alexandria database"}, "values": {"magnetic_order": "ferrimagnetic", "kind_of_order_is_decided_in_this_method": false, "net_moment_μB_per_formula_unit": 0.0, "site_moments_μB": {"Np": [0.49, -0.94], "O1": [0.01, -0.01], "O2": [0.04, -0.02]}, "spin_polarisation_at_fermi_level_percent": 99, "whole_band_gap_of_the_insulating_spin_eV": 1.37, "with_spin_orbit": {"sizes_of_spin_moments_μB": {"Np": {"from": 0.43, "to": 0.88}}}, "without_it_on_the_same_k_points": {"sizes_of_spin_moments_μB": {"Np": {"from": 0.49, "to": 0.94}}}, "list_of_orders": [{"order": "spins opposed in none of the Np–Np pairs at 3.92 Å, all at 6.40 Å and none at 6.80 Å", "energy_meV_per_magnetic_atom": -0.1}, {"order": "parallel spins", "energy_meV_per_magnetic_atom": 0}, {"order": "spins opposed in 2/3 of the Np–Np pairs at 3.92 Å, 1/3 at 6.40 Å and 1/3 at 6.80 Å", "energy_meV_per_magnetic_atom": 1.0}, {"order": "spins opposed in 2/3 of the Np–Np pairs at 3.92 Å, 2/3 at 6.40 Å and 1/3 at 6.80 Å", "energy_meV_per_magnetic_atom": 1.0}, {"order": "the ground state's order (spins opposed in 2/3 of the Np–Np pairs at 3.92 Å, 2/3 at 6.40 Å and 2/3 at 6.80 Å)", "energy_meV_per_magnetic_atom": 1.1}]}, "ground_state": {"method": "r²SCAN", "program": "dft", "energy_above_hull_meV_per_atom": 53}, "notes_on_the_results": {"notes": ["By their coarse meshes of k-points, the list's energies can be several meV off.", "The magnetic order is undecided, since the lowest states are too close to rank with confidence. One of them has a net moment of 2.0 μB per formula unit, and the values are for another. Spins are opposed in 2/3 of the Np–Np pairs at 3.93 Å.", "This is the lowest state found from seven collinear starts. The list's distances and energies, per Np, are from rougher runs with fewer k-points, on the structure to which parallel spins first relaxed. With the two compared states relaxed and with the full k-points, this state lies 3.2 meV per Np below parallel spins. The order that is lowest in the list ends 11.1 meV per Np above this one. It seems to lack the change of structure that this one has. So that difference may be no coupling of the spins, and the pattern of the opposed spins is in doubt. The list leaves out further states, from +1.1 up.", "Parallel spins gain 8.0 meV per Np by a distortion that changes the crystal's symmetry, to which an opposed order led, and the comparison allows for that. Much of that gain may come from another filling of the f orbitals, and not from the atoms' moves.", "In its magnetic order, a distortion strains the crystal by up to 0.3% and shifts atoms by up to 0.05 Å, which is averaged out in the structure that is given. Before that averaging, 2/3 of Np has 6 O (2 at 1.91, 2 at 2.07 and 2 at 2.10 Å) and 1/3 has 6 O (2 at 1.91 and 4 at 2.14 Å).", "The ground state's Fermi level lies about 0.2 eV above a gap of about 0.5 eV, with 2 electrons between them for every 18 atoms, and less than 0.1 eV below a gap of about 1.1 eV, with 1 hole between them for every 18 atoms. It is a half-metal, with its gap in the spin of the negative moments. r²SCAN puts the filled 5f levels of neptunium too high and the empty ones too low, which can close a gap, and then makes its magnetic order and spin polarisation unreliable. Such salts are usually insulators, so the real crystal may well have a gap."]}}